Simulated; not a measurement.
{"formula": "Mo2P", "space_group": "P2_1/m", "property": "orbital make-up of the electronic states", "method": {"name": "r²SCAN, with Löwdin's projections of the states", "program": "our DFT code", "known_error": "In our tests on 61 crystals, our DFT code and VASP agreed within 0.05 eV on a centre and 1 point on a share nine times in ten, but another choice of orbitals often changes a share by 10 to 60% of itself, and typically moves a centre by 0.1 eV, or by 0.3 for an early metal's d and 0.7 for a metal's p."}, "notes": ["Our DFT code projects the states on free atoms' orbitals, made orthogonal by Löwdin's method, and our own script averages over energy, so counts and shares are approximate.", "A shell's centre is the mean energy of the middle 80% of its filled states, over all its element's atoms, and its marks are the means around their 10% and 90% points. Its count includes its share of the bonds, so a formally empty shell has one too.", "Energies are from the Fermi level, and states are counted down to −17 eV. A shell may have gaps between its marks, so its centre is a mean and needn't be a level. Weight in a distant band can pull a mark far out, and the centre too.", "Densities of states are of both spins, and are converged to about 5%, except beside narrow peaks and in dips. Those at the Fermi level are averaged over about 0.1 eV, so beside a steep edge they take in its tail.", "The rest of the states lies in shells that aren't named, such as most elements' outer s, or in no orbital, as between the atoms. Most metals' empty p shells aren't projected on, so their neighbours' counts and shares take in part of that weight."], "values": {"filled_shells": {"Mo 4d": {"electrons_per_atom": 5.3, "centre_eV": -2.97, "lower_mark_eV": -6.5, "upper_mark_eV": -0.9}, "P 3p": {"electrons_per_atom": 3.3, "centre_eV": -5.28, "lower_mark_eV": -6.8, "upper_mark_eV": -2.5}}, "states_at_the_fermi_level_per_eV_per_atom": 0.5, "mean_states_per_eV_per_atom_in_ranges_from_the_fermi_level": {"−1.5 to 0 eV": 0.57, "−0.3 to 0 eV": 0.48, "0 to 0.3 eV": 0.5, "0 to 1.5 eV": 0.66}, "shares_at_the_fermi_level_percent": {"Mo 4d": 90, "P 3p": 5, "the rest": 5}, "states_at_the_fermi_level_per_eV_per_atom_of_its_element": {"Mo 4d": 0.67, "P 3p": 0.077}}, "structure": {"cell": {"a": 4.709, "b": 3.173, "c": 6.314, "beta": 109.49}, "sites": [["Mo", "2e", 0.1947, 0.25, 0.4316], ["Mo", "2e", 0.1947, 0.25, 0.9174], ["P", "2e", 0.6106, 0.25, 0.7779]], "relaxed_in": "r²SCAN", "starting_structure": "a calculated one from the Open Quantum Materials Database"}, "ground_state": {"method": "r²SCAN", "program": "our DFT code", "energy_above_hull_meV_per_atom": 12, "magnetic_order": "none"}, "notes_on_the_results": {"notes": ["Within 1.5 eV of the Fermi level the density of states, per eV and atom and averaged over about 0.1 eV, is highest (1.05) at the lower end of that range. Within 1.5 eV of the Fermi level it is lowest (0.37) at −0.70 eV."]}, "run_times": {"this_property": ["Our DFT code, r²SCAN single point with density of states (6 atoms, 528 k-points, 3,465-point k-mesh for the density of states): 17 s on 16 vCPUs (AMD EPYC)."]}}